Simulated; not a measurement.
{"formula": "Cu2PdF6", "space_group": "C2/c", "property": "band gap and magnetic moments under pressure", "method": {"name": "r²SCAN, from cells of slightly less and more volume with the shape and atoms relaxed, at 0 K", "program": "dft", "known_error": "In our tests of r²SCAN on nine mostly stiff crystals without moments, the gap's dE/d ln V was on average 1.0 eV from the measured one and its dE/dP 7 meV per GPa, though a soft crystal's error per GPa can be many times that, and those tests say nothing of a magnet's slopes."}, "notes": ["The remaining notes are on the crystal's structure and ground state.", "r²SCAN can choose the wrong magnetic order, or give one to a crystal that really has none."], "caution": "Some of these results are doubtful; see the notes after them.", "values": {"gap_slope_with_pressure_meV_per_GPa": -82.1, "gap_slope_with_log_volume_eV": 1.28, "least_direct_gap_slope_with_log_volume_eV": 0.98, "log_moment_slope_with_log_volume": -0.04, "hydrostatic_bulk_modulus_GPa": 15.6}, "structure": {"cell": {"a": 8.467, "b": 9.845, "c": 5.902, "beta": 102.14}, "sites": [["Cu", "8f", 0.1377, 0.0868, 0.115], ["Pd", "4e", 0, 0.4057, 0.25], ["F", "8f", 0.0882, 0.0976, 0.5247], ["F", "8f", 0.1553, 0.45, 0.705], ["F", "8f", 0.158, 0.2734, 0.1722]], "relaxed_in": "r²SCAN", "starting_structure": "a calculated one from the Alexandria database"}, "ground_state": {"method": "r²SCAN", "program": "dft", "energy_above_hull_meV_per_atom": 112, "band_gap_eV": 0.85, "magnetic_order": "antiferromagnetic"}, "notes_on_the_results": {"notes": ["With 2% less and more volume (steps of 0.02 in ln V), and the shape and atoms relaxed, in the same magnetic order, the pressure changes by +0.35 and −0.27 GPa, which is a bulk modulus of 15.6 GPa. Each 1% of volume changes a by 0.01%, b by 0.21% and c by 0.93%, and the angles too.", "The r²SCAN gap changes by −28 meV when squeezed and by +23 meV when stretched, so dE/d ln V is 1.28 eV and dE/dP is −82.1 meV per GPa.", "The least direct gap changes by −21 meV when squeezed and by +19 meV when stretched, so its dE/d ln V is 0.98 eV and its dE/dP is −63.2 meV per GPa.", "The integral of the spin density's size, which is 0.24 μB per atom, changes by 0.00% when squeezed and by −0.15% when stretched, so d ln m/d ln V is −0.04.", "A slope of under 1 eV in the volume is within the method's error, so even its sign is unsure.", "The remaining notes are on the crystal's structure and ground state.", "Without a U, the gap in r²SCAN of a compound with moments on an open d shell can be several times too narrow."]}, "run_times": {"this_property": ["r²SCAN relaxation in a fixed cell, 9 runs (18 atoms, 196 k-points, spin-polarised): from 53 s (2 steps) to 2.8 min (4 steps) on 16 vCPUs, summing to 14 min.", "r²SCAN single point with band energies, 3 runs (18 atoms, 196 k-points, bands at 47 k-points, spin-polarised): 27 to 38 s each on 16 vCPUs (AMD EPYC), summing to 92 s.", "Together these used 4.3 vCPU-hours."]}}